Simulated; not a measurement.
{"formula": "HfTiO4", "space_group": "Cmmm", "property": "spin–orbit splittings at the band edges", "method": {"name": "r²SCAN with spin–orbit coupling", "program": "dft", "known_error": "In our tests on 11 semiconductors with no atom heavier than tellurium, r²SCAN's split-off energies were typically 5% under the measured ones (in Carrier and Wei, arXiv:cond-mat/0403409), while its gaps are usually too narrow, and its spin splittings have had only one test against measurement (Sakano et al., arXiv:1205.3005)."}, "notes": ["The bands, and so the gap, were made self-consistent with spin–orbit coupling, with no atom moved.", "The crystal has an inversion, which with time reversal keeps every level twofold, so no band's spins are split.", "Coordinates of k are in the reciprocal axes of the conventional cell.", "The remaining notes are on the crystal's structure and ground state.", "The gap in r²SCAN is typically 20 to 30% too narrow, by our tests."], "values": {"r²SCAN_gap_without_the_coupling_eV": 2.54, "r²SCAN_gap_with_the_coupling_eV": 2.54, "valence_top_at": "Γ", "conduction_bottom_at": "zone-boundary point k = (0, 1, 0)", "valence_spin_splitting_meV": 0, "valence_spin_splitting_coefficient_α_eV_Å": 0, "conduction_spin_splitting_meV": 0, "conduction_spin_splitting_coefficient_α_eV_Å": 0}, "measured": ["Measured on HfTiO4 (orthorhombic, Pbcn): optical gap 3.42 eV (film, annealed, indirect allowed transition, XPS Hf:Ti 0.38:0.62, optical absorption).", "Measured on HfTiO4 (orthorhombic, Pbcn): optical gap 3.42 eV (nanostructure, nanocrystalline sputtered film, allowed indirect transition, optical transmission)."], "structure": {"cell": {"a": 6.633, "b": 6.692, "c": 3.101}, "sites": [["Hf", "2a", 0, 0, 0], ["Ti", "2c", 0.5, 0, 0.5], ["O", "4h", 0.205, 0, 0.5], ["O", "4i", 0, 0.3129, 0]], "relaxed_in": "r²SCAN", "starting_structure": "a calculated one from the Alexandria database"}, "ground_state": {"method": "r²SCAN", "program": "dft", "energy_above_hull_meV_per_atom": 61, "magnetic_order": "none"}, "notes_on_the_results": {"notes": ["Without the coupling, neither edge is a threefold level that lies clear of the other bands, so no split-off energy is given.", "The remaining notes are on the crystal's structure and ground state.", "Another structure of this formula, one from the Materials Project in space group P1, lies 32 meV per atom below the crystal."]}, "run_times": {"this_property": ["r²SCAN+SOC single point with band energies (6 atoms, 128 k-points, with a search for the band edges over many further k-points): 6 s on 16 vCPUs (AMD EPYC)."]}}